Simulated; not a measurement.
{"series": "Two layers of ZrSe₂, antiparallel", "what_changes": "the density of added electrons", "about": "These values are gathered from the members' own records, and the series may have further members that aren't given here. A pair of members is compared in the methods that have both. The methods disagree on it if two put it in opposite orders, each by more than any stated margin, and it's otherwise too close to tell if one is within that margin. Signs are counted likewise. A percentage is null where the mean size is within the margin. Agreement between methods doesn't show that they're right.", "quantities": [{"quantity": "the potential's step in the first hollow (AbC AcB), in mV", "methods_and_checks": ["Plane-wave PAW DFT in VASP, for free-standing layers with static nuclei, each in its method's own structure. Each layer's type of structure is assumed, and it may never have been made in that form. A stacking's letters are its planes' sites from the bottom, with capitals for the anions and a space between layers. A step is the electrostatic potential in the vacuum above less that below. With carriers, r²SCAN+rVV10's steps are 38% off those measured in bilayers over one gate, and mostly too high. The atoms are held."], "members": [{"member": "−3×10¹³ electrons/cm²", "r²SCAN+rVV10": 29.2, "LDA": 70.8}, {"member": "−1×10¹³ electrons/cm²", "r²SCAN+rVV10": 37.8, "LDA": 89.8}, {"member": "−0.3×10¹³ electrons/cm²", "r²SCAN+rVV10": 51.6, "LDA": 108.5}, {"member": "0×10¹³ electrons/cm²", "r²SCAN+rVV10": 64.2, "LDA": 112.0}, {"member": "+0.3×10¹³ electrons/cm²", "r²SCAN+rVV10": 44.7, "LDA": 100.8}, {"member": "+1×10¹³ electrons/cm²", "r²SCAN+rVV10": 25.7, "LDA": 68.3}, {"member": "+3×10¹³ electrons/cm²", "r²SCAN+rVV10": 13.5, "LDA": 38.0}], "agreement": {"margin": 0.5, "all methods": {"on_each_member's_sign": {"agree": 7, "disagree": 0}, "on_each_pair's_order": {"agree": 21, "disagree": 0}}, "LDA against r²SCAN+rVV10": {"on_each_member's_sign": {"agree": 7, "disagree": 0}, "on_each_pair's_order": {"agree": 21, "disagree": 0}, "mean_difference": 45.9, "mean_absolute_difference_as_percent_of_the_mean_size": 120.5, "mean_absolute_difference_in_changes_between_members_as_percent_of_their_mean_size": 61.8}}}, {"quantity": "the energy of the bridge over the first hollow (AbC AcB), in meV per cell"}]}